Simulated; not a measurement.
{"formula": "Rb2CaNiF6", "space_group": "Fm-3m", "property": "refractive index and optical absorption", "method": {"name": "r²SCAN+U by independent particles, moved to HSE06's gap, without excitons, local fields, phonons or spin–orbit coupling", "program": "dft", "known_error": "We have no test on magnets, and in our tests on 54 other crystals with direct gaps over 1.2 eV, it missed the refractive index measured below the gap by 3% on average."}, "notes": ["In a magnet one shift for all transitions is crude, and those within an ion's own shell, which colour many such crystals, are missing.", "The onsets share the error of HSE06's gap. In our tests on 44 magnetic insulators of 3d metals, HSE06 missed the measured gap, mostly an edge of absorption, by 0.7 eV on average, and was usually too wide.", "The remaining notes are on the crystal's structure and ground state.", "In our tests on five chlorides and bromides, the gap in r²SCAN with a U was up to 1.5 eV too narrow. We have tested no fluoride, whose gap may be several eV too narrow.", "r²SCAN+U can choose the wrong magnetic order, or give one to a crystal that really has none."], "caution": "The crystal's structure or ground state is in some doubt; see the notes after the results.", "values": {"refractive_index_at_long_wavelengths": 1.49, "electronic_permittivity": 2.22, "refractive_index_at_589_nm": 1.5, "abbe_number": 93, "onset_of_direct_absorption_at_1_per_μm_eV": 6.93, "onset_above_band_gap_eV": 0.26, "onset_of_direct_absorption_at_10_per_μm_eV": 8.33, "direct_absorption_at_589_nm_per_μm": 0, "efficiency_of_an_ideal_solar_cell_0.5_μm_thick_by_direct_absorption_percent": 0.0}, "structure": {"cell": {"a": 8.501}, "sites": [["Rb", "8c", 0.25, 0.25, 0.25], ["Ca", "4a", 0, 0, 0], ["Ni", "4b", 0.5, 0.5, 0.5], ["F", "24e", 0.2624, 0, 0]], "relaxed_in": "r²SCAN+U (U = 2.4 eV on Ni)", "starting_structure": "a calculated one from the Alexandria database"}, "ground_state": {"method": "r²SCAN+U", "program": "dft", "energy_above_hull_meV_per_atom": 0, "magnetic_order": "antiferromagnetic", "kind_of_order_is_decided_in_this_method": false}, "notes_on_the_results": {"notes": ["Every transition is moved up by 1.09 eV, which makes the least direct gap 6.67 eV, as in HSE06. That is also its band gap.", "The transition across r²SCAN+U's least direct gap is forbidden or nearly so: its Kane energy 2|p|²/m is under 0.01 eV. The first transition at that point whose mean Kane energy is 1 eV or more lies 2.97 eV higher.", "Up to 14 eV, the mean ε₂, smoothed by 0.1 eV, has 6 peaks, of which the lowest in energy and the most prominent are 0.11 at 7.0 eV, 2.0 at 9.7 eV, 2.5 at 11.6 eV and 2.3 at 12.8 eV.", "The remaining notes are on the crystal's structure and ground state.", "The magnetic order is undecided, since the lowest states are too close to rank with confidence.", "The gap depends on the order: in r²SCAN+U and on the same k-points, another state, with a net moment of 2.0 μB per formula unit, has a gap that is 0.10 eV narrower."]}, "run_times": {"this_property": ["HSE06 single point with band energies (20 atoms, 25 k-points, bands at 3 k-points, spin-polarised): 27 s on 16 vCPUs (AMD EPYC).", "r²SCAN+U single point with independent-particle optics (20 atoms, 108 k-points, 177 bands, k·p interpolation between the k-points, spin-polarised): 38 s on 16 vCPUs (AMD EPYC).", "r²SCAN+U single point with independent-particle optics (20 atoms, 108 k-points, 1 k-point for the optics, 64 empty bands, spin-polarised): 25 s on 16 vCPUs (AMD EPYC).", "Together these used 24 vCPU-minutes."]}}